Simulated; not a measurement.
{"formula": "MgZr2Ga2", "space_group": "P4/mbm", "property": "plasma frequency and Fermi velocity", "method": {"name": "r²SCAN", "program": "Our DFT code and BoltzTraP2 26.3.1", "known_error": "In our tests on 28 metals, its plasma frequencies missed the measured ones by 13% in the median and were mostly too high, most of all in the magnets Fe and FeSn, at 1.7 and 2.6 times the measured."}, "notes": ["BoltzTraP2 interpolated the bands from 120 irreducible k-points. The sums over the Fermi surface are at 300 K, without spin–orbit coupling. The plasma frequency is Drude's, unscreened. All electrons are taken to have one mean free path λ, which isn't calculated. Correlations that make electrons heavier are left out."], "values": {"plasma_frequency_eV": 1.95, "rms_fermi_velocity_1e5_m_per_s": 2.92, "resistivity_times_mean_free_path_1e-16_ohm_m2": 40.5, "lowest_plasma_frequency_eV": 1.93, "highest_plasma_frequency_eV": 1.97, "resistivity_times_mean_free_path_along_best_axis_1e-16_ohm_m2": 39.6, "resistivity_times_mean_free_path_along_worst_axis_1e-16_ohm_m2": 42.5}, "structure": {"cell": {"a": 7.091, "c": 3.837}, "sites": [["Mg", "2a", 0, 0, 0], ["Zr", "4h", 0.1773, 0.6773, 0.5], ["Ga", "4g", 0.3768, 0.8768, 0]], "relaxed_in": "r²SCAN", "starting_structure": "a calculated one, made by putting other elements into a structure from the Materials Project or the Crystallography Open Database and relaxing it with the learned potential PET-OMat"}, "ground_state": {"method": "r²SCAN", "program": "our DFT code", "energy_above_hull_meV_per_atom": 8, "magnetic_order": "none"}, "repeats": [{"of": "a sum over the Fermi surface", "report": ["Fermi surface at 300 K, on the structure that our DFT code relaxed, by BoltzTraP2 on VASP's bands in r²SCAN without spin–orbit coupling.", "The plasma frequency is 2.00 eV in the ab plane and 1.94 along c, with a root mean square of 1.98. The root-mean-square velocity is 2.98 × 10⁵ m/s. On its own k-mesh and at 300 K, this sum has 0.33 states per eV and atom at the Fermi level.", "With one mean free path for all electrons, the resistivity times that path is 39.1 × 10⁻¹⁶ Ω m² in the ab plane and 42.5 along c, with a harmonic mean of 40.1.", "Each run chooses its own uniform k-mesh, which here has 2,754 points, so part of any difference from another run may be the mesh's."], "run_times": {"this_calculation": ["BoltzTraP2, band interpolation and Boltzmann transport, 3 runs (10 atoms): from 3 s (7 bands, 54 irreducible k-points) to 5 s (6 bands, 270 irreducible k-points) on 4 vCPUs (AMD EPYC), summing to 11 s."]}}], "notes_on_the_results": {"notes": ["The plasma frequency is 1.97 eV in the ab plane and 1.93 along c, with a root mean square of 1.95. On their own k-mesh, these sums have 0.33 states per eV and atom at the Fermi level.", "The resistivity times λ is 39.6 × 10⁻¹⁶ Ω m² in the ab plane and 42.5 along c, with a harmonic mean of 40.5."]}, "run_times": {"this_property": ["Our DFT code, r²SCAN single point with band energies (10 atoms, 224 k-points, bands at 54 k-points): 13 s on 4 vCPUs (AMD EPYC).", "Our DFT code, r²SCAN single point with band energies, 2 runs (10 atoms, 224 k-points): 8 s (bands at 120 k-points) and 14 s (bands at 320 k-points) on 16 vCPUs (AMD EPYC).", "BoltzTraP2, band interpolation and Boltzmann transport, 2 runs (10 atoms, 7 bands): 3 s (54 irreducible k-points) and 3 s (120 irreducible k-points) on 4 vCPUs (AMD EPYC).", "Together these used 7.1 vCPU-minutes."]}}